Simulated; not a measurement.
{"formula": "BaYCuTe2Se", "space_group": "Cmcm", "property": "point defect", "of": {"defect": "Mg on Cu's site"}, "method": {"name": "HSE06 supercell at one k-point, with the atoms held where r²SCAN+rVV10 left them after a search in PBEsol, and corrected for its size", "program": "VASP 6.6.1, with our DFT code for the band gap and the permittivities, and pydefect 0.10.1 for the correction"}, "notes": ["Charges from +1 to −1 were calculated, in a supercell of 48 atoms whose images lie 9.8 Å apart. There, at one mean-value k-point, away from Γ, VASP relaxed ten defect structures with PBEsol, and then, with r²SCAN+rVV10, the best at each charge that the defect held. A relaxation stops, often at its first step in the second functional, once it is predicted to gain under 4 meV more in the first or 8 meV in the second, and that gain is counted. One that runs out of steps may have up to 50 meV left. The size correction (after Kumagai and Oba) uses a static permittivity of 13.5 to 15.3 by axis.", "Only the nearest neighbours are listed, so longer bonds may be left out.", "A shallow level's depth isn't the hybrid's own, since the model takes its mass and permittivity from the study in r²SCAN.", "The remaining notes are on the crystal's structure and ground state.", "r²SCAN+rVV10 puts Cu's and Ag's filled d levels too high, so such a compound's gap is typically 0.6 to 1.1 eV too narrow, and can close.", "With spin–orbit coupling a gap in r²SCAN+rVV10 is usually too narrow, so it needn't be nearer the real one than the gap without."], "caution": "Some of these results are doubtful; see the notes after them.", "structure": {"cell": {"a": 4.327, "b": 14.663, "c": 10.849}, "sites": [["Ba", "4c", 0, 0.2693, 0.25], ["Y", "4a", 0, 0, 0], ["Cu", "4c", 0, 0.5293, 0.25], ["Te", "8f", 0, 0.3595, 0.5609], ["Se", "4c", 0, 0.9383, 0.25]], "relaxed_in": "r²SCAN+rVV10", "starting_structure": "a calculated one from the Open Quantum Materials Database"}, "values": {"host_band_gap_eV": 1.27, "stable_charges": [1, 0], "transition_levels": [{"charges": "+1/0", "above_valence_band_eV": 1.24, "below_conduction_band_eV": 0.03, "kind": "shallow donor"}]}, "ground_state": {"method": "r²SCAN+rVV10", "program": "our DFT code", "energy_above_hull_meV_per_atom": 0, "magnetic_order": "none"}, "notes_on_the_results": {"notes": ["VASP then ran HSE06 on two of the defect's structures and on the perfect cell, with the atoms held. Those are the states that were stable in r²SCAN or might become so, and the hybrid hasn't tested any other charge. The valence-band top is the perfect cell's highest level, moved by r²SCAN's step from its k-point to the true top, and the gap of 1.3 eV is HSE06's by our DFT code. These values leave out spin–orbit coupling, which narrows the ground state's gap by 0.14 eV.", "As the Fermi level rises through the gap, the defect's charge goes from +1 to 0. (+1/0) is shallow: no deeper state of its electron was found, and a hydrogen-like model with a calculated band mass of 0.46 free-electron masses binds it by roughly 0.03 eV. No negative state was found to be stable in the gap.", "Counting from the valence-band top, the study from r²SCAN+rVV10's energies, in the same gap, has (+1/0) shallow, about 0.03 eV from the conduction-band bottom by a hydrogen-like model.", "At a charge of +1, it has 2 Se at 2.55 Å and 2 Te at 2.70 Å, where Cu had 2 Se at 2.54 Å and 2 Te at 2.62 Å.", "In HSE06 some of the charge is in a band at a charge of 0, so that state is left out.", "At a charge of −1 the extra electrons spread widely from each of the search's usual starting structures that settled in PBEsol, whose conduction band lies too low. So four distorted starting structures were relaxed again at a k-point where that band lies 0.52 eV higher. None gave a settled structure with those electrons localised in the gap. A DX centre isn't ruled out.", "These further numbers aren't settled. A state at a charge of 0 isn't counted, since some of the charge is in a band. If it is counted, then by HSE06's own states, at +1 and 0, (+1/0) lies 0.22 eV inside the conduction band. The energy of so spread an electron depends on the cell. At its one k-point, the perfect crystal's lowest empty level lies 0.47 eV above the conduction-band bottom, and the electron gains up to 0.10 eV by exchange with itself."], "on_the_method": {"known_error": "Twenty donors' levels were 0.13 eV from measured ones on average, but the eight deeper than 0.1 eV were 0.3 off and the worst 1.2."}}, "run_times": {"this_property": ["Our DFT code, r²SCAN single point, 2 runs (12 atoms): 13 s (48 k-points) and 18 s (120 k-points) on 4 vCPUs (AMD EPYC).", "Our DFT code, r²SCAN single point with band energies (12 atoms, 80 k-points, bands at 71 k-points): 13 s on 16 vCPUs (AMD EPYC).", "Our DFT code, r²SCAN single point with band energies (12 atoms, 80 k-points, bands at 15 k-points): 19 s on 4 vCPUs (AMD EPYC).", "Our DFT code, HSE06 single point with band energies (12 atoms, 60 k-points, bands at 2 k-points): 3.5 min on 16 vCPUs (Intel Xeon).", "Our DFT code, HSE06 single point (12 atoms, 60 k-points): 2.0 min on 16 vCPUs (Intel Xeon).", "Our DFT code, r²SCAN single point with band energies (12 atoms, 81 k-points, bands at 4 k-points): 17 s on 4 vCPUs (Intel Xeon).", "Our DFT code, r²SCAN DFPT Γ-point phonons, permittivity and Born charges with their ground state (12 atoms, 80 k-points, 240-point k-mesh for the density and further k-points of its own for the field's response): 2.9 min on 16 vCPUs (Intel Xeon).", "pydefect, finite-size charge corrections, 10 runs: 2 to 3 s each on 4 vCPUs (AMD EPYC), summing to 24 s.", "Its runs, timed or not, include those on the perfect crystal, and the semilocal search for the defect's structures."]}}